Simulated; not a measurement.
{"formula": "Y2ScGa", "space_group": "P4/mmm", "property": "Bader charges", "method": {"name": "r²SCAN, with Bader's analysis of the density", "program": "our DFT code", "known_error": "In our tests on over 100 crystals, our DFT code's and VASP's mean charges of an element differed by 0.01 e in the median, and by about 0.3 e at most, in perchlorates, where our DFT code's match a calculation with all the electrons."}, "notes": ["A Bader charge is not an oxidation state: in a salt it's usually smaller, and in an alloy it also counts how the atoms share the space.", "Our own script averages the atoms' charges, and gives any maximum of the density on a bond between two like atoms of a non-metal or metalloid to those atoms.", "Electrons between the atoms, as in an electride, count as an atom's unless the density has a maximum there.", "The remaining notes are on the crystal's structure and ground state.", "r²SCAN can give a metal moments that are too large, or that the real one lacks, and can choose the wrong order."], "caution": "Some of these results are doubtful; see the notes after them.", "values": {"mean_charges_e": {"Y": 1.04, "Sc": null, "Ga": -1.78}, "mean_basin_volumes_Å3": {"Y": 21.7, "Sc": 26.8, "Ga": 31.5}, "electrons_outside_the_atoms_per_formula_unit": null}, "structure": {"cell": {"a": 3.551, "c": 8.355}, "sites": [["Y", "2g", 0, 0, 0.2843], ["Sc", "1c", 0.5, 0.5, 0], ["Ga", "1d", 0.5, 0.5, 0.5]], "relaxed_in": "r²SCAN", "starting_structure": "a calculated one from the Alexandria database"}, "ground_state": {"method": "r²SCAN", "program": "our DFT code", "energy_above_hull_meV_per_atom": 122, "magnetic_order": "antiferromagnetic"}, "notes_on_the_results": {"notes": ["The density has maxima away from the nuclei, whose 0.39 electrons per formula unit belong to no atom.", "Some are so faint that a small change of the density could remove them. Sc has +0.09 e with them and about −0.11 without, so its charge is not settled.", "The basins leave out 4% of the cell, where the density is under 0.001 electrons per bohr³ or belongs to no atom."]}, "run_times": {"this_property": ["Our DFT code, r²SCAN single point with Bader charges (8 atoms, 1,014 k-points, spin-polarised): 73 s on 16 vCPUs (Intel Xeon)."]}}